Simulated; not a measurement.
{"formula": "Ba2CaMoO6", "space_group": "Fm-3m", "property": "point defect", "of": {"defect": "O vacancy"}, "method": {"name": "DD-RSH-CAM supercell at one k-point, with the atoms held where r²SCAN left them after a search in PBEsol, and corrected for its size", "program": "VASP 6.6.1, with our DFT code for the band gap and the permittivities, and pydefect 0.10.1 for the correction", "known_error": "Seven anion vacancies' levels were 0.2 eV from measured ones on average."}, "notes": ["Charges from +2 to 0 were calculated, in a supercell of 60 atoms whose images lie 10.3 Å apart. There, at one mean-value k-point, away from Γ, VASP relaxed six defect structures with PBEsol, and then, with r²SCAN, the best at each charge that the defect held. A relaxation stops, often at its first step in the second functional, once it is predicted to gain under 4 meV more in the first or 8 meV in the second, and that gain is counted. One that runs out of steps may have up to 50 meV left. The size correction (after Kumagai and Oba) uses a static permittivity of 37.", "VASP then ran DD-RSH-CAM on three of the defect's structures and on the perfect cell, with the atoms held. Those are the states that were stable in r²SCAN or might become so, and the hybrid hasn't tested any other charge. The valence-band top is the perfect cell's highest level, moved by r²SCAN's step from its k-point to the true top, and the gap of 4.6 eV is DD-RSH-CAM's by our DFT code. DD-RSH-CAM's share of exact exchange falls from 100% at short range to 23% at long range, which is the inverse of the crystal's electronic permittivity, and is half way between at 0.3 Å. Where a band edge is made of d levels whose shell isn't full, DD-RSH-CAM's gap can be far too wide: by 1 to 3 eV in the monoxides from MnO to NiO (Liu et al., 2020, J. Phys.: Condens. Matter 32, 015502). In our tests it is 0.7 eV too wide in TiO₂, whose shell is empty, and in LiCoO₂, whose cobalt has no moment, it is 6.5 eV where HSE06 gives 4.2.", "The remaining notes are on the crystal's structure and ground state.", "The gap in r²SCAN is typically 20 to 30% too narrow, by our tests."], "caution": "Some of these results are doubtful; see the notes after them.", "structure": {"cell": {"a": 8.391}, "sites": [["Ba", "8c", 0.25, 0.25, 0.25], ["Ca", "4a", 0, 0, 0], ["Mo", "4b", 0.5, 0.5, 0.5], ["O", "24e", 0.2712, 0, 0]], "relaxed_in": "r²SCAN", "starting_structure": "a measured one from the Crystallography Open Database"}, "values": {"host_band_gap_eV": 4.56, "stable_charges": [2, 1, 0], "further_charges_may_be_stable": true, "transition_levels": [{"charges": "+2/+1", "above_valence_band_eV": 3.6, "below_conduction_band_eV": 0.96}, {"charges": "+1/0", "above_valence_band_eV": null, "below_conduction_band_eV": null}]}, "ground_state": {"method": "r²SCAN", "program": "our DFT code", "energy_above_hull_meV_per_atom": 0, "magnetic_order": "none"}, "notes_on_the_results": {"notes": ["The perfect crystal gains by a distortion that a defect or a carrier set off in another calculation, so it is probably unstable at 0 K, and these numbers are for the undistorted form.", "As the Fermi level rises through the gap, the defect's charge goes from +2 to +1, then 0. (+2/+1) lies 3.60 eV above the valence-band top and 0.96 eV below the conduction-band bottom. (+1/0) isn't settled: at a charge of 0, a further electron may well be held like the one before it, but this method can't show by how much. It isn't known whether the defect can turn negative.", "Counting from the valence-band top, the study from r²SCAN's energies, in HSE06's gap of 3.5 eV, has (+2/+1) at 2.63 eV; (+1/0) not settled. That puts (+2/+1) 0.82 eV below HSE06's conduction-band bottom. That study's energy at a charge of +1 isn't plain r²SCAN's, whose self-interaction tends to spread a carrier. The trapped electron's energy is taken from its orbital, as calculated in the same structure without that carrier.", "At a charge of +2, its nearest Mo (at first 1.92 Å away) moves about 0.1 Å outwards, and its nearest Ca (at first 2.28 Å away) moves by under 0.05 Å on average. At a charge of +1, with one unpaired electron and 85% of the atoms' spin on one Mo, its nearest Mo (at first 1.92 Å away) moves about 0.15 Å outwards, and its nearest Ca (at first 2.28 Å away) moves by under 0.05 Å on average.", "With self-interaction taken out, the study in r²SCAN traps an electron 0.82 eV from the conduction-band bottom, at a charge of +1. Methods can differ by half an eV or more on such a carrier, even on one structure."]}, "run_times": {"this_property": ["Our DFT code, r²SCAN DFPT permittivity and Born charges with their ground state (10 atoms, 5×5×5 k-mesh, further k-points of its own for the field's response): 12 s on 4 vCPUs (AMD EPYC).", "Our DFT code, RPA@r²SCAN dielectric matrix at one q-point with its ground state (10 atoms, 4 k-points, 1,326 empty bands, 150 eV screening cutoff): 14 s on 16 vCPUs (AMD EPYC).", "Our DFT code, DD-RSH-CAM single point (10 atoms, 4×4×4 k-mesh): 16 s on 16 vCPUs (AMD EPYC).", "Our DFT code, r²SCAN single point (10 atoms, 4×4×4 k-mesh): 6 s on 4 vCPUs (AMD EPYC).", "Our DFT code, HSE06 single point (10 atoms, 4×4×4 k-mesh): 12 s on 16 vCPUs (AMD EPYC).", "Our DFT code, r²SCAN single point with band energies (10 atoms, 5×5×5 k-mesh, bands at 4 k-points): 8 s on 4 vCPUs (AMD EPYC).", "Our DFT code, r²SCAN DFPT Γ-point phonons, permittivity and Born charges with their ground state (10 atoms, 5×5×5 k-mesh, further k-points of its own for the field's response): 23 s on 16 vCPUs (AMD EPYC).", "pydefect, finite-size charge corrections, 11 runs: 2 s each on 4 vCPUs, summing to 22 s.", "Its runs, timed or not, include those on the perfect crystal, and the semilocal search for the defect's structures."]}}